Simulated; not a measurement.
{"formula": "Sr2Pd3PtSn4", "space_group": "P-4m2", "property": "plasma frequency and Fermi velocity", "method": {"name": "r²SCAN", "program": "The DFT code and BoltzTraP2 26.3.1", "known_error": "In our tests on 28 metals, its plasma frequencies missed the measured ones by 13% in the median and were mostly too high, most of all in the magnets Fe and FeSn, at 1.7 and 2.6 times the measured."}, "notes": ["BoltzTraP2 interpolated the bands from 594 irreducible k-points. The sums over the Fermi surface are at 300 K, without spin–orbit coupling. The plasma frequency is Drude's, unscreened. All electrons are taken to have one mean free path λ, which isn't calculated. Correlations that make electrons heavier are left out."], "structure": {"cell": {"a": 4.619, "c": 10.887}, "sites": [["Sr", "2g", 0, 0.5, 0.2445], ["Pd", "1a", 0, 0, 0], ["Pd", "2g", 0, 0.5, 0.6318], ["Pt", "1b", 0.5, 0.5, 0], ["Sn", "1c", 0.5, 0.5, 0.5], ["Sn", "1d", 0, 0, 0.5], ["Sn", "2g", 0, 0.5, 0.8773]], "relaxed_in": "r²SCAN", "starting_structure": "a calculated one from the Alexandria database"}, "values": {"plasma_frequency_eV": 4.92, "rms_fermi_velocity_1e5_m_per_s": 7.02, "resistivity_times_mean_free_path_1e-16_ohm_m2": 14.5, "lowest_plasma_frequency_eV": 3.1, "highest_plasma_frequency_eV": 5.62, "resistivity_times_mean_free_path_along_best_axis_1e-16_ohm_m2": 11.0, "resistivity_times_mean_free_path_along_worst_axis_1e-16_ohm_m2": 40.1}, "ground_state": {"method": "r²SCAN", "program": "dft", "energy_above_hull_meV_per_atom": 11, "magnetic_order": "none"}, "notes_on_the_results": {"notes": ["The plasma frequency is 5.62 eV in the ab plane and 3.10 along c, with a root mean square of 4.92. On their own k-mesh, these sums have 0.44 states per eV and atom at the Fermi level.", "The resistivity times λ is 11.0 × 10⁻¹⁶ Ω m² in the ab plane and 40.1 along c, with a harmonic mean of 14.5."]}, "run_times": {"this_property": ["r²SCAN single point with band energies (10 atoms, 196 k-points, bands at 40 k-points): 31 s on 4 vCPUs (AMD EPYC).", "r²SCAN single point with band energies, 6 runs (10 atoms, 196 k-points): from 17 s (bands at 98 k-points) to 54 s (bands at 320 k-points) on 16 vCPUs (AMD EPYC), summing to 3.4 min.", "BoltzTraP2, band interpolation and Boltzmann transport, 4 runs (10 atoms, 7 bands): from 5 s (40 irreducible k-points) to 8 s (594 irreducible k-points) on 4 vCPUs (Intel Xeon), summing to 24 s.", "Together these used 59 vCPU-minutes."]}}